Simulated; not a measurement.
{"formula": "CsRbPdI4", "space_group": "Pmmm", "property": "band gap", "method": {"name": "HSE06, without phonons or spin–orbit coupling, but for the values that name the coupling", "program": "dft", "known_error": "In our tests on nine compounds of Pd, Pt or Ir without moments, none an oxide, fluoride or chloride, HSE06 missed the measured gap by 0.3 eV on average, either way."}, "notes": ["The change that spin–orbit coupling makes to the gap is from HSE06 made self-consistent with it.", "Coordinates of k are in the reciprocal axes of the conventional cell."], "values": {"band_gap_eV": 1.83, "gap_type": "indirect", "valence_top_at": "zone-boundary point k = (0.5, 0, 0)", "conduction_bottom_at": "zone-boundary point k = (0, 0.5, 0.5)", "least_direct_gap_eV": 2.14, "least_direct_gap_at": "zone-boundary point k = (0, 0.5, 0.5)", "band_gap_with_spin_orbit_eV": 1.75, "least_direct_gap_with_spin_orbit_eV": 2.0}, "structure": {"cell": {"a": 4.871, "b": 8.033, "c": 8.324}, "sites": [["Cs", "1a", 0, 0, 0], ["Rb", "1g", 0, 0.5, 0.5], ["Pd", "1d", 0.5, 0, 0.5], ["I", "4v", 0.5, 0.2341, 0.2768]], "relaxed_in": "r²SCAN+rVV10", "starting_structure": "a calculated one from the Open Quantum Materials Database"}, "ground_state": {"method": "r²SCAN+rVV10", "program": "dft", "energy_above_hull_meV_per_atom": 28, "band_gap_eV": 1.14, "band_gap_with_spin_orbit_eV": 1.06, "magnetic_order": "none"}, "run_times": {"this_property": ["HSE06 single point with band energies, 2 runs (7 atoms): 16 s (12 k-points, bands at 2 k-points) and 32 s (54 k-points, bands at 6 k-points) on 16 vCPUs (Intel Xeon).", "HSE06+SOC single point with band energies (7 atoms, 12 k-points, bands at 2 k-points): 1.8 min on 16 vCPUs (Intel Xeon).", "Together these used 41 vCPU-minutes."]}}